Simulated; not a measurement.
{"formula": "LaAu3Al3", "space_group": "Pmmn", "property": "Mössbauer parameters", "of": {"nucleus": "197Au"}, "method": {"name": "r²SCAN", "program": "dft", "known_error": "Those of linear gold(I) were 11 to 38% too small, and those of square-planar gold(III) up to 1.9 mm/s off, most of all where the measured one is near zero."}, "notes": ["Spin–orbit coupling is left out, which can move the gradients at and beside Au. In our tests it moved some heavy elements' by next to nothing, and Bi's in Bi₂Se₃ by over half.", "The line was fitted to shifts from −1.47 to +2.45 mm/s, so one outside that range may be further off."], "caution": "Some of these results are doubtful; see the notes after them.", "values": {"sites": {"Au1": {"isomer_shift_mm_per_s": null, "quadrupole_splitting_mm_per_s": 1.17, "Vzz_1e21_V_per_m2": 10.3, "asymmetry": 0.64, "Vzz_axis": "along c (towards a neighbouring Al)"}, "Au2": {"isomer_shift_mm_per_s": null, "quadrupole_splitting_mm_per_s": 2.39, "Vzz_1e21_V_per_m2": 21.8, "asymmetry": 0.46, "Vzz_axis": "along b"}}}, "structure": {"origin_choice": 2, "cell": {"a": 4.389, "b": 7.15, "c": 8.68}, "sites": [["La", "2a", 0.25, 0.25, 0.239], ["Au", "2b", 0.25, 0.75, 0.4449], ["Au", "4e", 0.25, 0.0297, 0.8994], ["Al", "2b", 0.25, 0.75, 0.1314], ["Al", "4e", 0.25, 0.0555, 0.6069]], "relaxed_in": "r²SCAN", "starting_structure": "a guess, made by putting other elements into another crystal's structure, and relaxing or resizing it with learned potentials"}, "ground_state": {"method": "r²SCAN", "program": "dft", "energy_above_hull_meV_per_atom": 6, "magnetic_order": "none"}, "notes_on_the_results": {"notes": ["The parameters are for atoms at rest. Velocities are for the γ ray of 77.3 keV. The splitting has the sign of eQVzz, for the ground level's tabulated quadrupole moment Q of +547 mb (Stone, IAEA, INDC(NDS)-0833, 2021). A site's number counts its element's sites in the structure's order.", "At Au1 the isomer shift comes out as +4.83 mm/s.", "At Au1, a coarser mesh of k-points changes the quadrupole splitting by 0.07 mm/s.", "At Au2 the isomer shift comes out as +4.60 mm/s.", "By Löwdin's projections in the DFT code, Au1's d orbitals hold 9.51 electrons, and dxy + dx²−y² − (dxz + dyz)/2 − dz² is −0.04, with z along the axis of Vzz; Au2's d orbitals hold 9.59 electrons, and dxy + dx²−y² − (dxz + dyz)/2 − dz² is −0.03, with z along the axis of Vzz. These counts move charge from anions to cations, so they compare only between sites with like neighbours, and to about 0.03 electron. A positive imbalance makes Vzz more positive, but uneven p orbitals, which aren't counted, often outweigh it.", "The isomer shift is against a source in Pt, from the density at the nucleus by a straight line that is fitted to the measured shifts of 12 sites. It misses those by nearly a fifth of their range, so the shift isn't given as a value."]}, "run_times": {"this_property": ["r²SCAN single point with electric field gradients (14 atoms, 720 k-points): 2.4 min on 4 vCPUs (Intel Xeon).", "r²SCAN single point with electric field gradients on a coarser k-mesh as a check (14 atoms, 320 k-points): 31 s on 4 vCPUs (Intel Xeon).", "r²SCAN single point (14 atoms, 320 k-points): 15 s on 16 vCPUs (AMD EPYC).", "Together these used 16 vCPU-minutes."]}}